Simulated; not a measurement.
{"subject": "Segregation of C to the coincidence interface of Rh(111) with N-terminated WC-type TaN(0001)", "series": ["Guests at the coincidence interface of Rh(111) with N-terminated WC-type TaN(0001), in which the guest changes", "C at the interfaces of Rh (fcc), in which the other material or the faces that meet changes"], "method": "Plane-wave PAW r²SCAN, at a cutoff of 510 eV, with no spin–orbit coupling, zero-point energy or entropy. The periodic cell has 187 sites and one guest for every 1.00 nm² of the interface, 10.7 Å from its images. Its size is fixed, and its second interface, whose atoms are held, is 12.8 Å away across the Rh. The learned potential PET-MAD proposed forms at the interface from 177 starts. r²SCAN relaxed 20 of those forms, mostly the likeliest to be lowest. The perfect crystal, in a cell of 108 sites, was searched likewise. The starts had the guest both on sites and in holes, and an atom that it replaces goes to the perfect crystal. A guest beside a vacancy wasn't tried, and a large one may lie lower there. Nor was it tried on the sites of the TaN or inside that, where it may lie lower. Relaxations ran to 0.015 eV/Å, looser than the program's default, on 4 k-points with a Gaussian smearing of 0.25 eV. Each energy is a single point on 25 k-points, at a smearing of 0.15 eV, with a search for lower electronic states, extrapolated to no smearing. In those the program solves a few k-points and interpolates to the rest, which isn't its default, and the search's trials take a coarser mesh. The other cells' meshes are about as dense. The other methods are such single points on r²SCAN's lowest structures, scaled to their own volume of Rh: PBEsol (480 eV, lengths × 0.9943) and RPBE (480 eV, lengths × 1.0142). Neighbours are an element's atoms up to 1.25 times as far as its nearest. A segregation energy is a form's energy less that of the guest's lowest form in the perfect crystal, so a negative one means that the interface binds it. Whether the guest would dissolve or precipitate isn't tested.", "known_errors": "In our tests on 6 cases at interfaces, twice the area moved the lowest segregation energy by 0.04 eV on average (8% of the mean size, and at most 0.11 eV), and the change in the work of separation by 0.07 eV on average (8% of the mean size, and at most 0.18 eV). Harder searches on other potentials found a form over 0.05 eV lower, in the bulk or at the interface, in none of 20 random cases, and on the faces in 4 of 20. None of those tests had a compound wire or SiO2. ", "lab_check": "Too few measurements could be compared to pass or fail our segregation energies at interfaces. Against the only one, a loosely measured enthalpy at Al's interface with Al₂O₃, r²SCAN bound the guest too weakly, by 57% of the measured size.", "clean_interface": {"method": "r²SCAN", "surface_cells_of_wire_and_partner": [16, 13], "angle_between_their_shortest_lattice_vectors_deg": 13.9, "wire_strain_percent": 0, "partner_principal_strains_percent": [1.5, 1.5], "wire_thickness_A": 12.8, "partner_thickness_A": 10.0, "wire_atoms_in_a_full_layer": 16, "wire_atoms_added_at_the_interface": 0, "wires_outer_layers": [{"atoms": 16, "spacing_from_the_partners_first_layer_A": 1.81}], "pairs_across_the_interface": {"Rh-N": {"shortest_A": 1.97, "within_2.56_A": {"pairs_per_nm2": 19.0, "mean_A": 2.11}}, "Rh-Ta": {"shortest_A": 2.96, "within_3.74_A": {"pairs_per_nm2": 33.0, "mean_A": 3.38}}}, "work_of_separation_J_m2": 2.57, "work_of_parting_one_layer_within_the_wire_J_m2": 4.37, "found_by": "learned potentials' searches over translations and the number of the wire's atoms, with the lowest forms relaxed in r²SCAN. The orientation and termination were chosen, and the interface was kept sharp."}, "in_the_perfect_crystal": [{"form": "interstitial", "r²SCAN": {"nearest_site_of_the_clean_cell_A": 1.9, "guest_to_neighbours_A": {"Rh": [2.0, 2.0, 2.0, 2.0, 2.0, 2.0]}, "guest_Voronoi_volume_A3": 8.0, "largest_move_of_the_host_A": 0.1, "guest_Bader_charge_e": -0.59}}, {"form": "off its site, with one Rh site left empty 1.9 Å away", "r²SCAN": {"site_without_the_guest": {"neighbours": "12 Rh at a mean 2.69 Å", "Voronoi_volume_A3": 13.7}, "guest_off_that_site_A": 1.86, "guest_to_neighbours_A": {"Rh": [1.96, 1.96, 1.96, 1.96, 2.0]}, "guest_Voronoi_volume_A3": 10.8, "largest_move_of_the_host_A": 0.08, "guest_Bader_charge_e": -0.52, "above_the_lowest_eV": 1.32}}], "at_the_interface": [{"form": "off its site, 2.0 Å from the plane, with one Rh site left empty 1.8 Å away", "such_places_per_nm2": 3.0, "r²SCAN": {"site_without_the_guest": {"neighbours": "1 N at a mean 2.15 Å and 9 Rh at a mean 2.67 Å", "Voronoi_volume_A3": 13.0}, "guest_off_that_site_A": 1.75, "guest_to_neighbours_A": {"Rh": [1.96, 1.97, 1.97, 1.98, 1.98]}, "guest_Voronoi_volume_A3": 10.5, "largest_move_of_the_host_A": 0.21, "guest_Bader_charge_e": -0.52, "segregation_energy_eV": -0.28}}, {"form": "interstitial, 2.0 Å from the plane", "such_places_per_nm2": 1.0, "r²SCAN": {"nearest_site_of_the_clean_cell_A": 1.87, "guest_to_neighbours_A": {"Rh": [2.0, 2.0, 2.0, 2.0, 2.0, 2.0]}, "guest_Voronoi_volume_A3": 8.0, "largest_move_of_the_host_A": 0.15, "guest_Bader_charge_e": -0.56, "segregation_energy_eV": -0.16}}, {"form": "interstitial, 2.0 Å from the plane", "such_places_per_nm2": 3.0, "r²SCAN": {"nearest_site_of_the_clean_cell_A": 1.79, "guest_to_neighbours_A": {"Rh": [1.96, 1.99, 2.0, 2.01, 2.01, 2.03]}, "guest_Voronoi_volume_A3": 8.0, "largest_move_of_the_host_A": 0.21, "guest_Bader_charge_e": -0.57, "segregation_energy_eV": -0.14}}, {"form": "interstitial, 2.0 Å from the plane", "such_places_per_nm2": 3.0, "r²SCAN": {"nearest_site_of_the_clean_cell_A": 1.87, "guest_to_neighbours_A": {"Rh": [1.99, 1.99, 2.0, 2.0, 2.03, 2.03]}, "guest_Voronoi_volume_A3": 8.1, "largest_move_of_the_host_A": 0.12, "guest_Bader_charge_e": -0.59, "segregation_energy_eV": -0.07}}, {"form": "interstitial, 2.0 Å from the plane", "such_places_per_nm2": 3.0, "r²SCAN": {"nearest_site_of_the_clean_cell_A": 1.83, "guest_to_neighbours_A": {"Rh": [1.97, 1.98, 1.99, 1.99, 2.01, 2.04]}, "guest_Voronoi_volume_A3": 8.0, "largest_move_of_the_host_A": 0.15, "guest_Bader_charge_e": -0.59, "segregation_energy_eV": -0.06}}, {"form": "interstitial, 2.1 Å from the plane", "such_places_per_nm2": 3.0, "r²SCAN": {"nearest_site_of_the_clean_cell_A": 1.87, "guest_to_neighbours_A": {"Rh": [1.98, 1.98, 1.98, 1.99, 1.99, 2.02]}, "guest_Voronoi_volume_A3": 7.9, "largest_move_of_the_host_A": 0.12, "guest_Bader_charge_e": -0.59, "segregation_energy_eV": -0.04}}, {"form": "interstitial, 2.0 Å from the plane", "such_places_per_nm2": 3.0, "r²SCAN": {"nearest_site_of_the_clean_cell_A": 1.88, "guest_to_neighbours_A": {"Rh": [1.98, 1.99, 2.0, 2.01, 2.01, 2.02]}, "guest_Voronoi_volume_A3": 8.0, "largest_move_of_the_host_A": 0.13, "guest_Bader_charge_e": -0.58, "segregation_energy_eV": -0.03}}, {"form": "interstitial, 0.2 Å from the plane", "such_places_per_nm2": 3.0, "r²SCAN": {"nearest_site_of_the_clean_cell_A": 1.13, "guest_to_neighbours_A": {"N": [1.32]}, "guest_Voronoi_volume_A3": 8.2, "largest_move_of_the_host_A": 0.4, "guest_Bader_charge_e": 0.31, "segregation_energy_eV": 0.01}}, {"form": "off its site, 2.0 Å from the plane, with one Rh site left empty 2.0 Å away", "such_places_per_nm2": 3.0, "r²SCAN": {"site_without_the_guest": {"neighbours": "2 N at a mean 2.23 Å, 9 Rh at a mean 2.71 Å and 2 Ta at a mean 3.34 Å", "Voronoi_volume_A3": 12.9}, "guest_off_that_site_A": 2.02, "guest_to_neighbours_A": {"Rh": [1.93, 1.94, 1.97, 1.98, 2.01]}, "guest_Voronoi_volume_A3": 10.4, "largest_move_of_the_host_A": 0.22, "guest_Bader_charge_e": -0.51, "segregation_energy_eV": 0.11}}, {"form": "off its site, 2.0 Å from the plane, with one Rh site left empty 1.9 Å away", "such_places_per_nm2": 3.0, "r²SCAN": {"site_without_the_guest": {"neighbours": "2 N at a mean 2.38 Å and 9 Rh at a mean 2.70 Å", "Voronoi_volume_A3": 13.0}, "guest_off_that_site_A": 1.94, "guest_to_neighbours_A": {"Rh": [1.93, 1.94, 1.97, 1.99, 2.04]}, "guest_Voronoi_volume_A3": 10.6, "largest_move_of_the_host_A": 0.19, "guest_Bader_charge_e": -0.53, "segregation_energy_eV": 0.2}}, {"form": "interstitial, 0.2 Å from the plane", "such_places_per_nm2": 3.0, "r²SCAN": {"nearest_site_of_the_clean_cell_A": 1.08, "guest_to_neighbours_A": {"N": [1.31]}, "guest_Voronoi_volume_A3": 8.3, "largest_move_of_the_host_A": 0.32, "guest_Bader_charge_e": 0.32, "segregation_energy_eV": 0.38}}, {"form": "interstitial, 0.2 Å from the plane", "such_places_per_nm2": 3.0, "r²SCAN": {"nearest_site_of_the_clean_cell_A": 1.31, "guest_to_neighbours_A": {"N": [1.32]}, "guest_Voronoi_volume_A3": 8.1, "largest_move_of_the_host_A": 0.5, "guest_Bader_charge_e": 0.3, "segregation_energy_eV": 0.49}}, {"form": "in place of Rh, 0.3 Å from the plane", "such_places_per_nm2": 3.0, "r²SCAN": {"site_without_the_guest": {"neighbours": "1 N at a mean 1.98 Å and 9 Rh at a mean 2.68 Å", "Voronoi_volume_A3": 12.9}, "guest_off_that_site_A": 1.29, "guest_to_neighbours_A": {"N": [1.29]}, "guest_Voronoi_volume_A3": 11.1, "largest_move_of_the_host_A": 0.18, "guest_Bader_charge_e": 0.48, "segregation_energy_eV": 0.55}}, {"form": "off its site, 2.0 Å from the plane, with one Rh site left empty 1.8 Å away", "such_places_per_nm2": 3.0, "r²SCAN": {"site_without_the_guest": {"neighbours": "1 N at a mean 1.98 Å and 9 Rh at a mean 2.68 Å", "Voronoi_volume_A3": 12.9}, "guest_off_that_site_A": 1.76, "guest_to_neighbours_A": {"Rh": [1.92, 1.95, 1.99, 1.99, 2.0]}, "guest_Voronoi_volume_A3": 10.3, "largest_move_of_the_host_A": 0.68, "guest_Bader_charge_e": -0.51, "segregation_energy_eV": 0.57}}, {"form": "interstitial, 2.2 Å from the plane", "such_places_per_nm2": 3.0, "r²SCAN": {"nearest_site_of_the_clean_cell_A": 1.24, "guest_to_neighbours_A": {"Rh": [1.86, 1.89, 1.91, 1.92]}, "guest_Voronoi_volume_A3": 9.8, "largest_move_of_the_host_A": 0.68, "guest_Bader_charge_e": -0.39, "segregation_energy_eV": 0.63}}, {"form": "interstitial, 1.6 Å from the plane", "such_places_per_nm2": 1.0, "r²SCAN": {"nearest_site_of_the_clean_cell_A": 1.54, "guest_to_neighbours_A": {"Rh": [1.83, 1.88, 1.88, 1.88]}, "guest_Voronoi_volume_A3": 9.7, "largest_move_of_the_host_A": 0.29, "guest_Bader_charge_e": -0.35, "segregation_energy_eV": 0.7}}, {"form": "interstitial, 1.5 Å from the plane", "such_places_per_nm2": 3.0, "r²SCAN": {"nearest_site_of_the_clean_cell_A": 1.59, "guest_to_neighbours_A": {"Rh": [1.85, 1.87, 1.89, 1.9]}, "guest_Voronoi_volume_A3": 9.6, "largest_move_of_the_host_A": 0.27, "guest_Bader_charge_e": -0.38, "segregation_energy_eV": 0.76}}, {"form": "interstitial, 1.6 Å from the plane", "such_places_per_nm2": 3.0, "r²SCAN": {"nearest_site_of_the_clean_cell_A": 1.53, "guest_to_neighbours_A": {"Rh": [1.83, 1.85, 1.89, 1.89]}, "guest_Voronoi_volume_A3": 9.6, "largest_move_of_the_host_A": 0.33, "guest_Bader_charge_e": -0.37, "segregation_energy_eV": 0.78}}], "lowest_form": {"segregation_energy_eV": {"r²SCAN": -0.28, "RPBE": -0.37}, "agreement": "The methods agree on the sign. In r²SCAN and RPBE the interface binds the guest. They span 0.09 eV, or 24% of the largest."}, "cohesion": {"method": "The cell is parted between its two materials by 13 Å of vacuum, with a dipole correction, and relaxed. The change in the work of separation is the guest's energy on the faces less that in its lowest form at the interface (Rice and Wang's measure), so a positive one strengthens it and a negative one embrittles it. This is ideal brittle parting, with no plasticity, and it matters only as far as the guest gathers there. r²SCAN relaxed 7 of the potential's forms on the faces. The two materials stay joined at the cell's second interface.", "lab_check": "This sort missed its lab check, of the sign of a guest's effect on adhesion. With the guest in the lowest form that counted on either face, r²SCAN (in some cases r²SCAN+rVV10) had the right sign in 12 of 13 cases where it lowers a measured adhesion, and in 6 of 11 where it raises one (3 of 11 before we found values on oxides' faces unsound, and stopped counting them). With the guest kept on the wire's face those were 9 of 13 and 9 of 11. Most of the measurements are loose, and a bare face can be far more reactive than a real one.", "doubts": ["Some of these results are doubtful; see the notes after them."], "with_the_guest_on_the_face_of_the_wire": {"form": "added, 1.0 Å beyond the outermost plane of the face of Rh", "r²SCAN": {"guest_to_neighbours_A": {"Rh": [1.88, 1.88, 1.88]}, "largest_move_of_the_host_A": 0.12, "guest_Bader_charge_e": -0.42, "change_in_work_function_eV": 0.11, "segregation_energy_eV": -0.79}, "change_in_work_of_separation_eV_per_guest": {"r²SCAN": -0.51, "RPBE": -0.29}, "at_this_coverage": {"r²SCAN": {"J_m2": -0.08, "percent_of_the_clean_work": -3.2}}, "agreement": "The methods agree on the sign. In r²SCAN and RPBE it lowers the work of separation of the interface. They span 0.22 eV, or 43% of the largest."}, "with_the_guest_on_the_face_of_the_other_material": {"form": "added, 0.4 Å beyond the outermost plane of the face of TaN", "r²SCAN": {"guest_to_neighbours_A": {"N": [1.39, 1.39, 1.39]}, "largest_move_of_the_host_A": 0.41, "guest_Bader_charge_e": 1.21, "change_in_work_function_eV": -0.11, "segregation_energy_eV": 0.26}, "change_in_work_of_separation_eV_per_guest": {"r²SCAN": 0.55, "RPBE": 0.91}, "at_this_coverage": {"r²SCAN": {"J_m2": 0.09, "percent_of_the_clean_work": 3.4}}, "agreement": "The methods agree on the sign. In r²SCAN and RPBE it raises the work of this parting, which isn't the easiest. They span 0.36 eV, or 40% of the largest."}, "notes_on_the_results": {"doubts": ["In r²SCAN, on the faces, the cell without the guest is magnetic, which may be an artefact.", "So its faces are metastable, and the value of a guest that disturbs them is unsure by up to about 0.6 eV."]}}, "structure": {"about": "The lowest form at the interface, relaxed in r²SCAN, in Å, from the guest outwards. The interface is normal to z.", "cell": [[10.749, 0.0, 0.0], [-5.375, 9.309, 0.0], [-5.375, 3.103, 22.718]], "atoms": "C 0.00 0.00 0.00; Rh -0.17 -1.49 1.26; Rh -0.02 1.62 -1.11; Rh -1.43 -0.77 -1.11; Rh 1.40 -0.80 -1.14; Rh 1.39 0.79 1.16; N -0.98 -0.59 2.90; Rh -0.02 -3.10 -1.11; Rh 0.03 3.12 1.08; Rh -2.69 1.62 -1.11; Rh 0.00 0.03 -3.34; Rh 2.75 -1.53 1.14; Rh 2.72 1.60 -1.13; Rh -2.83 -1.47 1.11; N 1.89 0.21 2.95; N -0.17 2.34 2.89; N 1.04 -2.70 2.86; Ta 0.21 0.65 4.05; Rh 1.30 -3.77 1.13; Rh -3.95 0.96 1.05; Rh -1.43 -3.81 1.04; Rh 2.69 -3.08 -1.10; Rh 4.03 -0.72 -1.09; Rh -2.73 -3.06 -1.12; Rh -2.60 3.16 1.13; Rh 1.34 -2.32 -3.30; Rh -2.68 0.02 -3.30; Rh -1.32 -2.31 -3.32; Rh 2.70 3.14 1.01; Rh 2.69 0.03 -3.31; Rh -1.34 2.35 -3.30; Rh -4.07 -0.69 -1.09; Rh 1.34 3.91 -1.13; Rh -1.33 3.92 -1.10; Rh 1.35 2.35 -3.33; Rh 4.11 0.88 1.06; N -3.11 1.59 2.83; Ta -0.58 -2.21 4.09; Ta -2.66 -0.07 4.01; N -1.80 -3.45 2.96; Ta 2.30 -1.50 4.06; N -3.90 -1.31 2.86; N 2.71 3.05 2.97; Ta -1.85 2.80 4.03; N 3.96 -1.96 2.83; Ta 3.12 1.36 4.09; Ta 1.03 3.53 4.07; Rh 5.35 -1.43 1.16; N -1.02 -0.53 5.56; Rh 4.03 -2.30 -3.28; Rh 4.02 -3.87 1.11; Rh 0.01 -4.64 -3.31; Rh -1.33 0.79 -5.49; Rh -5.36 1.63 -1.13; Rh 0.02 -1.55 -5.51; Rh -4.03 2.35 -3.32; Rh -4.01 3.94 -1.10; Rh 4.03 2.35 -3.32; Rh 1.36 0.78 -5.52; N -2.25 4.46 2.82; N 1.88 0.18 5.56; N -0.21 2.34 5.54; Ta -3.48 -2.92 4.08; N 1.07 -2.68 5.55; Rh 5.36 -3.05 -1.10; Rh 2.69 -4.63 -3.29; Rh -2.68 -1.55 -5.49; Rh 5.38 0.01 -3.30; Rh 0.01 3.11 -5.51; Rh 2.70 -1.55 -5.51; Rh -5.36 3.23 1.04; N -3.08 1.61 5.53; Ta -4.72 2.06 4.06; Ta 5.19 -0.79 4.06; N -6.02 0.89 2.94; N -1.83 -3.39 5.57; Rh -4.03 0.78 -5.49; Rh -1.34 -3.87 -5.50; Rh 1.36 -3.87 -5.51; Rh -2.68 3.12 -5.50; Rh 4.04 0.78 -5.50; Rh 2.70 3.11 -5.51; N -3.90 -1.25 5.54; N 2.70 3.05 5.57; Ta 4.36 -3.64 4.04; Ta 0.22 0.67 6.95; N -5.18 3.72 2.94; N 3.95 -1.97 5.54; Ta -0.60 -2.19 6.97; Ta -2.67 -0.05 6.95; N -2.26 4.48 5.53; Ta -3.89 4.94 4.04; Ta 2.29 -1.49 6.96; N 0.63 5.20 5.56; Ta -1.85 2.81 6.95; Ta 3.12 1.38 6.96; Rh 6.67 -3.85 1.07; Rh 5.38 -4.62 -3.30; Rh -1.33 -0.77 -7.67; Rh 6.72 -2.30 -3.31; Rh -0.01 1.57 -7.68; Rh 5.38 -1.55 -5.50; Rh 1.36 -0.76 -7.69; Rh 4.04 -3.88 -5.51; Ta 1.04 3.53 6.95; Rh -6.72 3.93 -1.14; N 6.06 -4.11 2.93; N -5.97 0.88 5.56; Rh -2.70 1.54 -7.67; Rh -5.36 3.11 -5.50; Rh 0.03 -3.10 -7.70; Rh 2.68 1.53 -7.71; Ta -3.49 -2.91 6.96; N -1.02 -0.51 8.37; N -5.14 3.76 5.56; N 1.87 0.19 8.36; Ta -4.73 2.09 6.95; N -0.21 2.35 8.35; Rh 2.70 -3.12 -7.68; Rh 4.05 -0.81 -7.70; N 1.06 -2.67 8.38; Ta -5.56 -0.77 6.96; Ta 4.36 -3.63 6.96; Ta -6.79 4.23 4.09; N -3.09 1.62 8.37; N -1.83 -3.38 8.35; N -3.90 -1.24 8.37; Ta -3.91 4.96 6.96; N 3.95 -1.96 8.38; Rh 5.36 1.52 -7.68; Rh 6.72 -3.88 -5.51; Rh 1.33 -5.45 -7.69; N -2.26 4.49 8.38; Rh 0.02 0.07 -9.85; Ta 0.20 0.69 9.84; N 0.63 5.22 8.36; Rh 8.07 -4.62 -3.32; Rh 5.41 -3.13 -7.69; Ta -0.60 -2.17 9.85; Rh -2.67 -0.03 -9.81; Rh -1.24 -2.30 -9.86; Rh 1.42 -2.26 -9.86; Rh -1.43 2.34 -9.86; Ta -2.67 -0.03 9.88; Ta 2.28 -1.47 9.87; Rh 6.74 -0.80 -7.67; Rh 4.02 -5.43 -7.70; Rh 1.33 2.36 -9.91; N -5.98 0.89 8.35; Rh 2.74 -0.03 -9.98; Ta -1.86 2.83 9.85; N -5.14 3.77 8.36; Ta 1.04 3.56 9.84; Ta -6.80 4.25 6.96; Ta -3.48 -2.88 9.84; Rh -4.11 2.24 -9.85; Rh 4.00 2.23 -9.91; Rh 4.11 -2.47 -9.86; Rh 0.00 -4.66 -9.98; Ta -4.74 2.09 9.84; N -0.98 -0.48 11.07; N 1.84 0.24 10.98; Rh 2.58 -4.69 -9.86; N -0.18 2.40 10.97; Rh 5.40 -0.14 -9.86; Ta -5.56 -0.76 9.85; N 1.02 -2.65 11.08; Ta -1.02 5.70 9.87; Rh 6.73 -5.42 -7.72; Rh 8.11 -3.11 -7.68; N -3.13 1.65 11.07; Ta -3.90 4.97 9.87; N -3.90 -1.27 11.07; N 3.96 -1.92 11.08; N -8.05 3.06 8.34; N -2.25 4.47 11.08; Rh 6.82 -2.42 -9.85; Rh 5.38 -4.72 -9.98; Ta -7.65 1.38 9.84; N -6.03 0.91 10.97; Ta -6.79 4.26 9.84; N -5.17 3.73 10.98; Rh 9.43 -5.45 -7.71; Rh 8.15 -4.70 -9.91; N -8.05 3.07 10.94; N -7.18 5.90 10.97; N -10.06 5.23 10.98"}, "notes_on_the_results": {"doubts": ["In PBEsol, at the interface, there's no value. Another form or spin state lies over 0.05 eV below r²SCAN's lowest there, in that method."]}, "run_times": ["relaxations with the learned potential PET-MAD, which propose the guest's sites, 4 runs (108 to 187 atoms): 70 to 832 s each on 16 vCPUs (AMD EPYC, Intel Xeon).", "r²SCAN relaxation, 3 runs (108 to 109 atoms): 135 to 249 s each on 8 vCPUs (AMD EPYC).", "r²SCAN single point, with a search for lower electronic states, in the DFT code, 3 runs (108 to 187 atoms): 35 to 323 s each on one H200.", "r²SCAN single point, with a search for lower electronic states, in the DFT code, 22 runs (109 to 188 atoms): 42 to 289 s each on one H100.", "r²SCAN single point, with a search for lower electronic states, in the DFT code (108 atoms): 549 s on 16 vCPUs (Intel Xeon).", "PBEsol stresses of the perfect crystal, for its lattice, in the DFT code (1 atoms): 6 s on 16 vCPUs (AMD EPYC).", "PBEsol single point, with a search for lower electronic states, in the DFT code, 6 runs (108 to 188 atoms): 25 to 66 s each on one H100.", "RPBE stresses of the perfect crystal, for its lattice, in the DFT code (1 atoms): 5 s on 16 vCPUs (AMD EPYC).", "RPBE single point, with a search for lower electronic states, in the DFT code, 5 runs (109 to 188 atoms): 24 to 95 s each on one H100.", "RPBE single point, with a search for lower electronic states, in the DFT code, 3 runs (108 to 187 atoms): 24 to 98 s each on one H200.", "r²SCAN relaxation (187 atoms): 412 s on 16 vCPUs (AMD EPYC).", "r²SCAN relaxation, 33 runs (187 to 188 atoms): 15 to 62 s each on one H100.", "r²SCAN single point, with a search for lower electronic states, in the DFT code, in which at least one calculation stopped for want of memory (187 atoms): 3,490 s on 16 vCPUs (AMD EPYC).", "PBEsol single point, with a search for lower electronic states, in the DFT code, 2 runs (187 atoms): 56 to 89 s each on one H200.", "r²SCAN relaxation (187 atoms): 23 s on one H200."]}